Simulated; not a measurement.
{"formula": "CdTe", "space_group": "F-43m", "property": "the gap in a hybrid whose exact exchange follows the crystal's screening at every distance", "method": {"name": "a range-separated dielectric-dependent hybrid, starting from the crystal as relaxed in r²SCAN+rVV10", "program": "dft", "run_in": "DD-RSH-CAM with spin–orbit coupling", "in_general": "DD-RSH-CAM (Chen et al., 2018, Phys. Rev. Materials 2, 073803) has full exact exchange at short range, and at long range a share 1/ε∞, by r²SCAN. Elements beyond Ni bring spin–orbit coupling, except beside some lanthanides. Zero-point motion is omitted. On 37 semiconductors without O or Cu, at measured cells, its mean error was 0.16 eV, and plain HSE06's 0.22. Many oxides' gaps are 0.5 to 1 eV too wide. The DFT code gives the permittivity, the screening and the levels. Our own scripts fit the range, and find the band edges, taking levels between the k-mesh's points from a like hybrid of shorter range."}, "notes": ["The share at long range is the inverse of the electronic permittivity, which by perturbation theory in r²SCAN is 7.49."], "structure": {"cell": {"a": 6.52}, "sites": [["Cd", "4a", 0, 0, 0], ["Te", "4c", 0.25, 0.25, 0.25]], "relaxed_in": "r²SCAN+rVV10", "starting_structure": "a measured one from the Crystallography Open Database"}, "values": {"band_gap_by_DD-RSH-CAM_in_eV": 1.67, "excess_of_the_least_direct_gap_over_the_band_gap_by_DD-RSH-CAM_in_eV": 0, "electronic_permittivity_by_r²SCAN": 7.49, "inverse_range_of_the_screening_in_Å⁻¹": 1.13}, "notes_on_the_results": {"notes": ["The DFT code calculated the crystal as relaxed in r²SCAN+rVV10, with no atom moved, and made its orbitals self-consistent in the dielectric-dependent hybrid DD-RSH-CAM. Here its share of exact exchange falls from 100% at short range to 13.4% at long range, and the rest is PBE's. The share is half way down when two electrons are 0.42 Å apart.", "The inverse range, μ = 1.13 Å⁻¹, is fitted to the screening, as calculated at 282 wavevectors in the random-phase approximation on r²SCAN's bands.", "Band gap in DD-RSH-CAM, with spin–orbit coupling: 1.67 eV, direct, at Γ. Without the coupling the band gap is 1.97 eV."]}, "run_times": {"this_calculation": ["r²SCAN DFPT permittivity and Born charges with their ground state (2 atoms, 7×7×7 k-mesh, 10×10×10 non-uniform k-mesh for the field's response in a reduced basis): 59 s on 4 vCPUs (Intel Xeon).", "RPA@r²SCAN dielectric matrix at one q-point with its ground state (2 atoms, 2×2×2 k-mesh, 622 empty bands, 150 eV screening cutoff): 10 s on 4 vCPUs (Intel Xeon).", "DD-RSH-CAM single point (2 atoms, 6×6×6 k-mesh): 19 s on 16 vCPUs (Intel Xeon).", "r²SCAN+SOC single point with band energies (2 atoms, 5×5×5 k-mesh, with a search for the band edges over many further k-points): 11 s on 4 vCPUs (Intel Xeon).", "DD-RSH-CAM+SOC single point (2 atoms, 6×6×6 k-mesh): 29 s on 16 vCPUs (Intel Xeon).", "Together these used 18 vCPU-minutes."]}}